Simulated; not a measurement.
{"title": "Electromigration: the electrons' wind on Ni as it jumps into a vacancy of Ni2Si", "method": "Plane-wave PAW DFT, at 570 eV with a Fermi–Dirac smearing of 0.1 eV and no spin–orbit coupling, in a cell of 96 sites at the cold lattice. r²SCAN relaxed this named jump's ends, from shaken starts, and its path, by a nudged elastic band of five images that also tried three routes to the side, and searched its start and top for lower electronic states. Other routes through the crystal weren't searched here. On a spline through that band, and with no further relaxation, 9 images gave self-consistent Hamiltonians on 5×5×5 k-points, which the program projected on s, p and d orbitals on 2×2×2. The highest energy is that of a parabola through the top three. The wind is from our own script, and not from that program. It sets each Hamiltonian into the infinite crystal, solves for the scattered waves at the Fermi level (broadened by 0.06 eV) to all orders, fills them as a current would with one relaxation time for all, and sums their work on the atom and its yielding neighbours. Between images it interpolates the Hamiltonians by a cubic, and takes more points of that wherever the force peaks. PBEsol, RPBE and LAK take the same path, scaled to each one's own volume of the crystal, and start from the same spin state. This is a jump in the bulk, whereas atoms in a thin line mostly move along its boundaries and faces. LAK's energies aren't given.", "our tests": "From cells of 64 sites to ones of 108 or 125, r²SCAN's K changed by 1 to 11% for the own atoms of Al, Cu and Mo, by 9 µΩ·cm (over half of a value near zero) for Rh's, and by 40% for Ni in NiAl. From about 100 sites to twice as many, it changed by 7% for that jump and by 4% for one of Al in CuAl2. Twice as many images changed it by 2% or less for Mn in Cu and Nb in Al3Nb, by 3 and 12 µΩ·cm (17% and nearly all, of values near zero) for Ir in IrAl and Rh in RhSi, and by 6 to 48% for Co in Cu, Rh, Ir, W and Co2Si, whose electronic state seems to switch on the way. A band of 11 images changed it by at most 5% in five crooked jumps, and twice the broadening raised Mo's by 11%. On unrelaxed jumps in PBEsol, a rough second route through the program's own linear response gave the force at the top within about 15% in Cu and Al and 35% in Mo. The single relaxation time is untested, and matters most where electrons and holes nearly cancel.", "lab check": "This method missed its lab check. Against 14 firmly measured effective charges times resistivities, nearly all in noble or simple metals, the main method had the wrong sign in 1 (sodium, whose cold cell distorted), and erred by a factor of 1.7 on average, with a wrong sign counted as tenfold. Against 14 less certain ones it had the wrong sign in 4, and the factor was 3.3. In transition metals its sign was wrong in 3 of 4. Most measurements include the direct force, and laboratories differ severalfold. We found none for Ru, Mo, Rh, Ir, W or a compound.", "host": {"formula": "Ni2Si", "structure": "δ phase", "space group": "Pnma (62)", "a, b and c in r²SCAN, Å": [4.929, 3.699, 7.012]}, "jump": {"sites": "from the Ni site 4c (number 1) to another", "length, Å": 2.54, "in units of a, b and c": [-0.5, 0.0, -0.09], "its path, in r²SCAN": "With its copies this jump leads only along chains."}, "result": {"about": "K is the current's work over the whole jump, divided by the jump's length, the charge e and the current density. It's negative where the atom is pushed along the electrons' flow, towards the anode, and K over the metal's resistivity is the wind's part of this jump's effective charge Z*. The field's direct force isn't in it. An element's measured Z* combines all the jumps that carry it through the crystal, and a solute's also has the flow of vacancies around it.", "the wind's coefficient K, in µΩ·cm, for a current along the jump": {"r²SCAN": -164, "PBEsol": -168, "RPBE": -170, "LAK": -163}, "K with the Fermi level 0.05 eV lower and higher, in r²SCAN": [-177, -161], "direction": "As calculated, with the current along the jump, the wind pushes it along the electrons' flow in each method, and their range is 4% of their mean. K's real sign may be the opposite, since this method often had the wrong sign against the few, uncertain measurements in transition metals.", "the size of its mean force at 10 MA/cm², in r²SCAN, eV/µm": 0.16, "the highest energy over the start, with no current, eV": {"r²SCAN": 1.4, "PBEsol": 1.33, "RPBE": 1.2}, "rates": {"about": "The common logarithm of (kT/h) exp(−E/kT), per second, for this jump once the vacancy is there, with the highest energy as E. The prefactor is assumed, so it may be a power of ten or two off. In our tests, larger cells changed such barriers by up to 7%, or by up to about 2.5 powers of ten at 105 °C.", "105 °C": {"r²SCAN": -5.8, "PBEsol": -4.8, "RPBE": -3.1}, "400 °C": {"r²SCAN": 2.7, "PBEsol": 3.2, "RPBE": 4.2}}}, "along the path, in r²SCAN": {"the atom's progress along the jump at each image, Å": [0.07, 0.32, 0.63, 0.97, 1.3, 1.64, 1.98, 2.27, 2.49], "energy at each image, eV": [0.0, 0.2, 0.7, 1.22, 1.39, 1.13, 0.61, 0.16, 0.0], "K in each stretch between images, µΩ·cm": [28, -4, -182, -331, -337, -234, -128, -99], "its nearest atoms in r²SCAN, Å": {"at the start": ["2 Si at 2.35", "1 Si at 2.39", "2 Si at 2.47", "1 Ni at 2.52", "2 Ni at 2.53", "1 Ni at 2.58", "2 Ni at 2.66", "1 Ni at 2.67"], "at the top": ["2 Si at 2.20", "1 Si at 2.34", "2 Ni at 2.35", "1 Ni at 2.45", "1 Ni at 2.57"]}, "the whole defect's resistivity, µΩ·cm per at.%": {"by our script, with Ziman's formula, along the jump": {"at the start": 11.5, "at the middle image": 25.8}, "at the start, as a mean over directions": {"by that formula": 10.7, "by the program's own solver, in r²SCAN": 10.2}}}, "series": ["The electrons' wind on the host atoms in conductors for wiring"], "structures, in r²SCAN": {"crystal": {"primitive vectors, Å": [[0.0, -3.699, 0.0], [-4.9287, 0.0, 0.0], [0.0, 0.0, -7.0117]], "atoms, Å": ["Si -1.0332 -2.7742 -6.2098", "Si -3.8955 -0.9247 -0.8019", "Si -3.4975 -2.7742 -4.3077", "Si -1.4312 -0.9247 -2.7039", "Ni -0.2097 -2.7742 -1.4455", "Ni -4.719 -0.9247 -5.5661", "Ni -2.6741 -2.7742 -2.0603", "Ni -2.2546 -0.9247 -4.9514", "Ni -0.8422 -2.7742 -3.9257", "Ni -4.0865 -0.9247 -3.086", "Ni -3.3066 -2.7742 -6.5918", "Ni -1.6221 -0.9247 -0.4198"], "supercell, in primitive vectors": [[-2, 0, -1], [2, 0, -1], [0, -2, -1]]}, "the jump's two sites, Å": [[-0.2097, -2.7742, -1.4455], [-2.6741, -2.7742, -2.0603]], "the atom and its nearest at the start, from its first site": ["Ni -0.055 0 -0.053", "Si 1.218 -1.846 0.643", "Si 1.219 1.846 0.642", "Si -0.794 0 2.225", "Si -1.289 -1.78 -1.246", "Si -1.289 1.781 -1.246", "Ni -0.623 0 -2.504", "Ni -1.385 -1.866 1.031", "Ni -1.385 1.865 1.032", "Ni 2.457 -0.001 -0.618", "Ni 1.022 -1.846 -1.636", "Ni 1.023 1.846 -1.636", "Ni 1.81 0.001 1.858", "Si 1.652 0 -2.854", "Ni 0.426 -1.858 2.904", "Ni 0.425 1.86 2.905", "Ni -3.054 0.001 1.833", "Ni 0.003 -3.718 0.008", "Ni 0.002 3.716 0.008", "Si -3.649 -1.843 0.631", "Si -3.649 1.843 0.631"], "the atom and its nearest at the top, from its first site": ["Ni -1.274 0 -0.122", "Si -1.285 -1.882 -1.27", "Si -1.286 1.882 -1.269", "Si -0.714 0 2.153", "Ni -1.364 -2.003 1.098", "Ni -1.364 2.002 1.099", "Ni -0.577 0.001 -2.473", "Ni -2.983 0 1.801", "Si -3.596 -1.849 0.615", "Si -3.596 1.849 0.615", "Si 1.142 -1.79 0.657", "Si 1.143 1.791 0.657", "Ni 1.044 1.859 -1.619", "Ni 1.045 -1.859 -1.62", "Si -3.243 0 -2.853", "Ni -3.846 -1.845 -1.649", "Ni -3.845 1.846 -1.649", "Ni -4.871 0 0.013", "Ni 2.405 0 -0.546", "Ni 1.832 0.001 1.9"]}, "run_times": ["r²SCAN relaxation of the perfect crystal (12 atoms): 24 s on 8 vCPUs (AMD EPYC).", "r²SCAN relaxations and nudged elastic band in the DFT code (95 atoms): 3,165 s on 16 vCPUs (AMD EPYC).", "r²SCAN single points along a jump, with their models in local orbitals, in the DFT code (95 atoms): 5,760 s on 32 vCPUs (Intel Xeon).", "PBEsol stresses of the perfect crystal, for its volume, in the DFT code (12 atoms): 58 s on 8 vCPUs (AMD EPYC).", "PBEsol single points along a jump, with their models in local orbitals, in the DFT code (95 atoms): 1,792 s on 32 vCPUs (Intel Xeon).", "RPBE stresses of the perfect crystal, for its volume, in the DFT code (12 atoms): 58 s on 8 vCPUs (AMD EPYC).", "RPBE single points along a jump, with their models in local orbitals, in the DFT code (95 atoms): 4,062 s on 32 vCPUs (Intel Xeon).", "LAK stresses of the perfect crystal, for its volume, in the DFT code (12 atoms): 73 s on 8 vCPUs (AMD EPYC).", "LAK single points along a jump, with their models in local orbitals, in the DFT code (95 atoms): 3,586 s on 32 vCPUs (Intel Xeon).", "r²SCAN residual resistivity in the DFT code (95 atoms): 305 s on 16 vCPUs (AMD EPYC)."]}